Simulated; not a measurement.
{"fragment": "PtO2", "formula": "PtO2", "face": "Pt(111)", "about": "Part of a network of reactions for the thermal atomic layer deposition of Pt on itself. The slab was cut from the crystal at rev-vdW-DF2's lattice (a = 3.954 Å), and is 6.8 Å thick, with its lowest 50% of atoms held. In rev-vdW-DF2's tests of this slab with Cl, CO and an adatom, a finer k-mesh than the energies' moved an energy of adsorption by up to 0.02 eV (1.5%), a wider cell (where the site was the same) by 0.03 eV (1.7%), and more held layers by 0.04 eV (2.7%), where the percentages are of those energies' mean size.", "method": "Plane-wave PAW DFT. rev-vdW-DF2 made the structures and vibrations, from starts that learned potentials proposed, and r²SCAN+rVV10, optB88-vdW and RPBE are single points on those structures. optB88-vdW is close kin to rev-vdW-DF2, so their agreement shows little, and RPBE has no dispersion, so it binds large fragments too weakly. A star marks what is adsorbed. Each fragment is alone in its cell on a clean face, where a film that grows is crowded and rough. Energies are electronic, with no zero-point energy unless they say so. The slab is Pt76, with its lowest 38 atoms held, in a cell of 1.29 nm² by 22.5 Å, with a dipole correction. Its k-mesh is 2×2 shifted for structures and 3×3 shifted for energies, which are extrapolated from a Gaussian smearing of 0.2 eV. Each energy had a search for lower electronic states. rev-vdW-DF2's also tested for a magnet, and the other methods have spin only where it found one. Free molecules and solids were relaxed in rev-vdW-DF2 too, in cells and meshes of their own, and each method has one cutoff for them and the slab. Atoms count as bonded within 1.22 times the sum of their covalent radii plus 0.1 Å, and hollows of different stacking aren't told apart. Wavenumbers are with the slab held still, so by the reduced mass the stretch of a bond to one of its atoms is too low, by up to about half where that atom is much the lighter.", "search": "The learned potential PET-MAD relaxed 112 starts, which were made by docking it at random sites. It then tried 64 changes to the lowest. Another learned potential relaxed 144 more starts. DFT relaxed 3 of the proposed structures.", "known_errors": ["Against 9 binding energies of H, O and small molecules on Ru, Rh and Ir, derived from measurements, the mean absolute error was 0.33 eV (29% of the mean size) in rev-vdW-DF2, 0.49 (43%) in r²SCAN+rVV10, 0.33 (29%) in optB88-vdW and 0.29 (25%) in RPBE. In rev-vdW-DF2, all of them were too strong. RPBE's error is mostly that of NH₃ and two alkanes, which it binds too weakly or not at all. In rev-vdW-DF2, 7 differences between them of over 0.2 eV (0.61 on average) were 25% off, and 100% had the right sign. So rev-vdW-DF2 missed our pass mark (0.2 eV and 25%, with differences under 50% off and 85% right in sign). Trends between faces are barely tested. No measured case had a halogen, a precursor or a large ligand, or was on Mo or a compound.", "In all 26 whole reactions that were checked against tabulated enthalpies (of metal halides, carbonyls and RuO₄), all four methods put the way from the gaseous precursor to the film too far uphill, by a mean 1.6 to 1.9 eV a molecule (47% to 57% of the mean size). Their spread doesn't show this error, and how it's shared among the steps is unknown.", "A random 75 early fragments were searched again, about three times as hard and from another seed. In rev-vdW-DF2 that found a state over 0.1 eV lower (3% of a mean formation energy) in 6 of them, by at most 0.8 eV. The larger ones among them had had about 50 to 65 starts on PET-MAD, where later ones have 112."], "first_starts_that_became_something_else_on_PET-MAD": {"Pt(O2)*": 2, "PtO* + O*": 1, "Pt* + O2*": 1}, "adsorption_energy_eV": {"reaction": "PtO2(g) → PtO2*", "rev-vdW-DF2": -3.01, "r²SCAN+rVV10": -3.65, "optB88-vdW": -2.96, "RPBE": -1.76, "range": "1.89 eV, 66% of their mean size (0.69 eV without RPBE)", "signs": "agree"}, "formation_energy_eV": {"reaction": "Pt(solid) + 2 H2O(g) → PtO2* + 2 H2(g)", "rev-vdW-DF2": 3.12, "r²SCAN+rVV10": 3.21, "optB88-vdW": 2.98, "RPBE": 3.69, "range": "0.71 eV, 22% of their mean size (0.23 eV without RPBE)", "signs": "agree"}, "desorption": {"about": "Whole, by detailed balance with an ideal gas, assuming that every collision sticks with no barrier, on 15 sites a nm². It may react sooner. The adsorbate's atoms vibrate harmonically on a rigid slab, with imaginary modes and those under 50 cm⁻¹ raised to that, which understates the entropy of what is loosely bound.", "°C": [200, 300, 400], "rev-vdW-DF2_zero_point_change_on_adsorbing_eV": 0.04, "free_energy_of_adsorption_at_10_Pa_eV": {"rev-vdW-DF2": [-1.69, -1.42, -1.16], "r²SCAN+rVV10": [-2.33, -2.06, -1.8], "optB88-vdW": [-1.64, -1.37, -1.11], "RPBE": [-0.44, -0.18, 0.09]}, "log10_rate_constant_per_s": {"rev-vdW-DF2": [-14.3, -8.8, -5.0], "r²SCAN+rVV10": [-21.1, -14.4, -9.8], "optB88-vdW": [-13.7, -8.4, -4.6], "RPBE": [-1.0, 2.1, 4.3], "range": [20.1, 16.5, 14.1], "range_without_RPBE": [7.4, 6.0, 5.2]}}, "in_rev-vdW-DF2": {"bonded": "Pt to 2 Pt; O to 1 Pt (×2)", "bonds_to_the_slab_Å": {"Pt1–Pt(s)": [2.61, 2.61], "O2–Pt(s)": [1.98], "O3–Pt(s)": [1.98]}, "own_bonds_Å": {"Pt1–O2": 1.89, "Pt1–O3": 1.88}, "bader_charge_e": -0.66, "bader_charges_e": {"Pt1": 0.71, "O2": -0.69, "O3": -0.69}, "work_function_eV": {"clean": 5.95, "with_it": 5.95}, "d_band_centre_of_the_bonded_atoms_when_clean_eV": -2.18, "largest_move_of_a_slab_atom_Å": 0.18, "wavenumbers_cm-1": "78 78 144 168 226 426 479 584 622", "poses_and_their_eV_above_it_on_the_structures_mesh": [["Pt to 2 Pt; O to 1 Pt (×2)", 0.0], ["Pt to 3 Pt; O to 2 Pt (×2)", 0.71]], "structure_Å": "Pt1 0.00 0.00 2.03; O2 0.75 1.73 2.02; O3 -0.75 -1.72 2.02; Pt(s) 1.45 -0.55 -0.08; Pt(s) -1.39 0.68 -0.08; Pt(s) 0.99 2.31 0.14; Pt(s) -0.99 -2.29 0.14"}, "run_times": ["a search for a fragment's poses with the learned potential PET-MAD (79 atoms): 397 s on 16 vCPUs (AMD EPYC).", "relaxations with a learned potential, and not DFT (79 atoms): 16 s on one shared H100.", "rev-vdW-DF2 relaxation of a slab, 4 runs (76 to 79 atoms): 85 to 292 s each on 16 vCPUs (AMD EPYC, Intel Xeon).", "rev-vdW-DF2 single point on a slab, with a search for lower electronic states, 3 runs (76 to 79 atoms): 46 to 482 s each on 16 vCPUs (AMD EPYC, Intel Xeon).", "r²SCAN+rVV10 single point on a slab, with a search for lower electronic states, 2 runs (76 to 79 atoms): 208 to 596 s each on 16 vCPUs (AMD EPYC, Intel Xeon).", "optB88-vdW single point on a slab, with a search for lower electronic states, 2 runs (76 to 79 atoms): 71 to 174 s each on 16 vCPUs (AMD EPYC, Intel Xeon).", "RPBE single point on a slab, with a search for lower electronic states, 2 runs (76 to 79 atoms): 78 to 96 s each on 16 vCPUs (AMD EPYC, Intel Xeon).", "rev-vdW-DF2 force constants of an adsorbate by finite differences in the DFT code (79 atoms): 421 s on 16 vCPUs (AMD EPYC)."]}